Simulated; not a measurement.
{"material": "amorphous Ge₅₀Ga₁₆S₃₄", "family": "selector and phase-change alloys", "design": {"base": "Ge", "second": "S", "second_percent": 34, "third": "Ga", "third_percent": 16, "fourth": null, "fourth_percent": 0}, "nominal_atomic_percent": {"Ga": 16.0, "Ge": 50.0, "S": 34.0}, "method": "One cell of this glass, which learned potentials quenched from the melt and DFT then relaxed. One cell's values scatter about the glass's. The melts were cooled under a load, which was chosen to bring six trial glasses near their measured densities. So fast a quench leaves more disorder than a real glass has, and the composition may really crystallise or unmix. VASP then calculated the cells in r²SCAN+rVV10 at one k-point, without spin. A cell counts as relaxed if no force is over 0.15 eV/Å. A learned potential proposes how the ions follow a strain or a field, and directions in which it slides are pinned. That can leave one cell's modulus a fifth too high. The moduli are Voigt's averages, an upper bound. Neighbours are counted within 0.4 Å of the sum of their covalent radii but not across four-membered rings, and their means are over the atoms. The mean bond length averages each kind of bond's median. The formation energy is from the elements' crystals and molecules, whose runs had their own cutoff and k-meshes, with no correction. The electrons' responses are plain r²SCAN's. The spectrum is of independent electrons on a finer mesh, with the empty bands raised by HSE06's shift. Tauc's line is fitted where α is 100,000 to 400,000 per cm. The index is at 1550 nm, from that spectrum alone. The index leaves out the defects' absorption, below the Tauc gap or under 0.25 eV in r²SCAN. A nearly gapless cell's index can be a fifth from the others'.", "check_against_measurements": {"summary": "Against measurements on chalcogenide films and glasses, this method's mean error, and its root-mean-square error in a change, were: density 3% low and 4% (32 cases, and 1 with no value); Young's modulus 14% low and 20% (32 cases); index 7% high and 11% (18 cases); dielectric constant κ 4% high and 24% (8 cases, and 2 with no value); Tauc gap 22% low and 29% (27 cases). Over amorphous materials of all sorts, they were 1% high and 2% for 50 bond lengths, and 1% high and 13% for 53 coordination numbers. Between like materials the Tauc gap did no better than predicting no change. There were too few cases to judge dielectric constant κ. No formation energy or thermal conductivity was compared.", "properties": {"density": {"bar": "met", "least_change_taken_as_resolved": "10%"}, "Young's modulus": {"bar": "missed, with an error in a change of 20%, against a bar of 13% and 44% for predicting no change", "least_change_taken_as_resolved": "22%"}, "refractive index": {"bar": "missed, with an error in a change of 11%, against a bar of 3.5% and 22% for predicting no change", "least_change_taken_as_resolved": "13%"}, "mean bond length": {"bar": "missed, with an error in a change of 2.7% among films, against a bar of 2% and 22% for predicting no change", "least_change_taken_as_resolved": "4%"}, "mean coordination number": {"bar": "missed, with an error in a change of 13% (15% among films), against a bar of 10% and 69% for predicting no change", "least_change_taken_as_resolved": "17%"}}, "failed": {"Tauc gap, between like materials": "an error in a change of 29%, against a bar of 9% and 24% for predicting no change"}}, "doubts": ["Its gap in r²SCAN is under 0.25 eV on the spectrum's finer mesh, and defect levels often inflate such a cell's ε∞, which here is 12.1."], "atoms_in_the_cell": {"Ga": 16, "Ge": 50, "S": 34}, "density_g_per_cm3": 4.3, "youngs_modulus_gpa": 63.41, "mean_coordination": 3.44, "mean_bond_length_angstrom": 2.397, "formation_energy_ev_per_atom": -0.187, "static_dielectric_constant": 18.042, "refractive_index": 3.724, "tauc_gap_ev": 0.784, "bulk_modulus_gpa": 42.973, "shear_modulus_gpa": 25.282, "electronic_dielectric_constant": 12.115, "hse06_gap_between_levels_at_gamma_ev": 0.71, "failures": [], "structure_from_the_learned_potential": {"cubic_cell_side_angstrom": 13.199, "positions_angstrom": {"Ga": [[11.925, 1.748, 1.67], [2.725, 9.732, 9.84], [2.133, 2.689, 13.142], [1.807, 12.674, 11.863], [2.421, 6.127, 0.846], [6.4, 10.164, 4.878], [9.711, 12.649, 8.564], [1.179, 4.537, 7.324], [12.334, 0.024, 4.561], [2.365, 0.936, 3.606], [10.915, 5.328, 6.427], [9.591, 3.943, 3.525], [5.447, 4.661, 12.457], [12.03, 5.964, 2.936], [6.393, 3.833, 8.684], [5.519, 2.091, 1.495]], "Ge": [[4.693, 11.335, 7.857], [0.788, 6.424, 9.842], [10.691, 10.416, 8.721], [0.342, 9.359, 1.896], [5.421, 0.946, 5.481], [12.239, 10.725, 10.566], [9.147, 1.314, 6.999], [8.606, 4.863, 9.045], [6.743, 1.708, 7.429], [4.724, 11.807, 5.443], [10.977, 11.13, 12.63], [1.716, 7.301, 4.907], [7.875, 12.21, 10.136], [9.609, 7.347, 5.899], [4.66, 5.132, 7.54], [5.765, 7.362, 7.513], [10.021, 0.597, 4.781], [11.284, 8.838, 0.286], [5.005, 1.042, 11.103], [10.965, 9.294, 5.099], [3.746, 9.223, 0.181], [5.943, 13.161, 9.027], [2.73, 10.068, 2.434], [12.378, 4.573, 11.011], [9.33, 3.421, 12.997], [5.673, 7.893, 5.107], [8.751, 11.11, 2.058], [12.964, 3.412, 0.057], [7.651, 7.595, 12.721], [10.137, 3.459, 7.776], [9.178, 8.662, 9.597], [5.066, 9.171, 9.051], [11.311, 0.783, 9.972], [1.523, 10.379, 6.405], [4.19, 4.42, 5.056], [12.09, 2.939, 9.166], [12.294, 10.327, 6.883], [8.256, 7.061, 1.941], [9.891, 7.5, 11.69], [2.572, 11.684, 4.335], [5.06, 12.254, 2.454], [3.672, 7.967, 3.589], [9.931, 5.097, 11.165], [7.725, 6.698, 4.388], [12.765, 8.058, 3.854], [8.836, 12.572, 12.501], [12.265, 12.606, 0.993], [9.49, 11.336, 4.478], [7.141, 9.891, 10.302], [8.253, 7.09, 7.958]], "S": [[3.456, 2.09, 5.479], [1.634, 8.07, 0.059], [8.064, 10.928, 6.183], [0.492, 2.452, 7.68], [12.828, 6.209, 7.693], [10.176, 1.328, 11.91], [12.578, 12.59, 6.697], [3.135, 4.699, 12.387], [2.745, 1.503, 11.215], [0.569, 9.019, 10.21], [1.322, 12.788, 0.818], [5.975, 6.635, 11.572], [2.45, 8.322, 6.794], [2.42, 11.512, 8.257], [2.809, 4.951, 8.86], [7.684, 4.425, 4.576], [6.56, 10.425, 2.528], [0.513, 4.976, 1.617], [3.293, 2.428, 1.958], [0.13, 12.72, 10.259], [1.847, 4.995, 5.159], [4.223, 6.36, 2.131], [7.038, 9.75, 12.577], [11.663, 4.275, 4.467], [12.251, 11.476, 2.97], [6.084, 3.036, 10.908], [9.692, 8.874, 2.043], [6.624, 3.997, 1.056], [3.352, 11.016, 11.674], [0.243, 1.779, 3.629], [9.721, 1.808, 2.691], [5.671, 0.345, 13.197], [6.425, 0.957, 3.326], [9.974, 5.447, 1.714]]}}, "structure_relaxed_by_dft": {"cubic_cell_side_angstrom": 13.112, "positions_angstrom": {"Ga": [[11.846, 1.763, 1.632], [2.731, 9.682, 9.861], [2.131, 2.71, 13.058], [1.812, 12.638, 11.795], [2.388, 6.12, 0.827], [6.375, 10.144, 4.843], [9.625, 12.556, 8.456], [1.114, 4.454, 7.192], [12.269, 0.031, 4.507], [2.38, 0.896, 3.558], [10.866, 5.304, 6.347], [9.461, 3.859, 3.497], [5.409, 4.726, 12.429], [11.868, 5.847, 2.881], [6.407, 3.816, 8.677], [5.494, 2.212, 1.611]], "Ge": [[4.652, 11.273, 7.889], [0.961, 6.286, 9.737], [10.687, 10.375, 8.668], [0.33, 9.224, 1.855], [5.366, 0.946, 5.502], [12.214, 10.669, 10.523], [9.1, 1.293, 6.885], [8.592, 4.844, 8.99], [6.727, 1.704, 7.415], [4.701, 11.719, 5.512], [10.897, 11.13, 12.541], [1.655, 7.223, 4.879], [7.873, 12.184, 10.103], [9.523, 7.288, 5.842], [4.644, 5.053, 7.517], [5.711, 7.32, 7.534], [9.963, 0.537, 4.69], [11.163, 8.876, 0.321], [5.001, 1.052, 11.088], [10.866, 9.22, 5.018], [3.796, 9.18, 0.175], [5.915, 13.085, 9.019], [2.721, 10.046, 2.428], [12.386, 4.542, 10.872], [8.796, 3.211, 12.522], [5.616, 7.866, 5.113], [8.652, 11.015, 2.053], [12.883, 3.371, 13.106], [7.658, 7.583, 12.647], [10.075, 3.454, 7.669], [9.204, 8.594, 9.523], [5.067, 9.133, 9.063], [11.175, 0.809, 9.877], [1.506, 10.223, 6.427], [4.2, 4.43, 4.987], [12.015, 2.907, 9.051], [12.192, 10.256, 6.761], [8.154, 6.944, 1.929], [9.902, 7.425, 11.638], [2.538, 11.564, 4.399], [4.927, 12.222, 2.25], [3.603, 7.946, 3.606], [9.932, 5.014, 11.085], [7.636, 6.631, 4.368], [12.615, 7.934, 3.804], [8.732, 12.497, 12.5], [12.191, 12.551, 0.999], [9.376, 11.195, 4.472], [7.177, 9.842, 10.232], [8.203, 7.051, 7.916]], "S": [[3.423, 2.092, 5.44], [1.665, 8.09, 0.012], [8.013, 10.834, 6.266], [0.418, 2.356, 7.485], [12.744, 6.18, 7.639], [10.167, 1.353, 11.885], [12.599, 12.503, 6.633], [3.11, 4.733, 12.24], [2.759, 1.554, 11.117], [0.572, 8.977, 10.169], [1.349, 12.725, 0.844], [6.093, 6.589, 11.382], [2.418, 8.172, 6.803], [2.374, 11.412, 8.248], [2.774, 4.647, 8.773], [7.586, 4.353, 4.642], [6.401, 10.38, 2.461], [0.451, 5.009, 1.51], [3.253, 2.485, 1.98], [0.132, 12.688, 10.207], [1.819, 4.923, 5.033], [4.183, 6.359, 2.126], [7.042, 9.752, 12.508], [11.563, 4.159, 4.422], [12.146, 11.33, 2.922], [6.189, 3.029, 10.958], [9.61, 8.757, 2.101], [6.461, 4.188, 1.231], [3.425, 11.038, 11.632], [0.269, 1.771, 3.562], [9.613, 1.745, 2.578], [5.772, 0.432, 0.1], [6.354, 0.906, 3.336], [9.855, 5.325, 1.672]]}}, "run_times": ["melt and quench on a learned NEP in LAMMPS, and an anneal on PET-MAD-S 1.6, 6 runs (100 atoms): 838 to 1,023 s each on 4 vCPUs (Intel Xeon).", "r²SCAN+rVV10 relaxation in VASP, 6 runs (100 atoms): 301 to 524 s each on 16 vCPUs (AMD EPYC, Intel Xeon).", "r²SCAN response to a field in VASP, 4 runs (100 atoms): 944 to 2,172 s each on 16 vCPUs (AMD EPYC, Intel Xeon).", "r²SCAN+rVV10 force constants in VASP, 4 runs (100 atoms): 378 to 482 s each on 16 vCPUs (AMD EPYC, Intel Xeon).", "r²SCAN+rVV10 elastic constants in VASP, 6 runs (100 atoms): 558 to 1,674 s each on 16 vCPUs (AMD EPYC, Intel Xeon).", "HSE06 levels in VASP, 4 runs (100 atoms): 117 to 284 s each on 16 vCPUs (AMD EPYC, Intel Xeon).", "r²SCAN optical spectrum in VASP, 4 runs (100 atoms): 330 to 769 s each on 16 vCPUs (AMD EPYC, Intel Xeon)."]}